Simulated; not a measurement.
{"formula": "Sc4Mn2Zn3C3", "space_group": "C2/c", "property": "relaxed structure and formation energy", "method": {"name": "r²SCAN", "program": "dft", "known_error": "On magnetic metals in our tests, it missed measured formation enthalpies by 0.08 eV per atom and volumes by 2% on average. Its competing phases and elements may have used any of our builds. Put on one zero, their energies agreed within 0.13 meV per atom in nine of ten, but about one magnetic run in fifty ended in another state."}, "notes": ["A learned potential took the relaxation's first steps, and DFT finished it. No distortion of lower symmetry was looked for, except any that an order of spins or orbitals brings, so the crystal may be unstable against one.", "The hull is built from a list of measured and predicted phases of these elements, in the same method. Most of those were relaxed by a learned potential and then loosely by DFT, which in a few left the potential's cell as it was.", "In our tests the cohesive energies of 22 transition metals missed by 0.4 eV per atom on average, and a compound carries its elements' errors in proportion.", "The states at the Fermi level are averaged over about 0.1 eV.", "A label such as Sc1 counts that element's sites, in the structure's order.", "Our list of phases has no other structure of this formula, so none was compared.", "r²SCAN can give a metal moments that are too large, or that the real one lacks, and can choose the wrong order."], "values": {"formation_energy_eV_per_atom": -0.405, "energy_above_hull_meV_per_atom": 70, "cohesive_energy_eV_per_atom": 4.56, "band_gap_eV": 0.0, "states_at_fermi_level_per_eV_per_atom": 0.27, "unenhanced_sommerfeld_coefficient_mJ_per_K2_per_mol_of_atoms": 0.63, "density_g_per_cm3": 4.93, "volume_Å3_per_atom": 14.64, "magnetic_order": "antiferromagnetic", "kind_of_order_is_decided_in_this_method": true, "net_moment_μB_per_formula_unit": 0.0, "dimensions_of_bonding": 3, "is_polar": false, "nearest_neighbours_Å": {"Mn–C": 2.01, "Sc–C": 2.25, "Zn–Zn": 2.48}, "neighbours": {"Sc1 and Sc2": "3 C at 2.25 to 2.26 Å, 4 Mn at 2.87 to 3.29 Å, 3 Zn at 2.90 to 2.93 Å and 5 Sc at 3.12 to 3.26 Å", "Mn": "3 C (1 at 2.01 and 2 at 2.02 Å), 1 Mn at 2.65 Å, 3 Zn (1 at 2.80, 1 at 2.81 and 1 at 2.83 Å) and 8 Sc at 2.87 to 3.29 Å", "Zn1 and Zn2": "2 Zn at 2.48 Å (60° apart), 2 Mn at 2.80 to 2.83 Å and 4 Sc at 2.90 to 2.93 Å", "C1": "2 Mn at 2.01 Å (180° apart) and 4 Sc (2 at 2.25 and 2 at 2.26 Å) [CMn₂Sc₄ octahedron, angles 84 to 96°]", "C2": "2 Mn at 2.02 Å (82° apart) and 4 Sc at 2.26 Å [CMn₂Sc₄ octahedron, angles 82 to 100°]"}, "lowest_mixture_of_other_formulas": [{"formula": "Sc3Zn3C", "space_group": "Fd-3m", "share_of_atoms": 0.467, "formation_energy_eV_per_atom": -0.561, "structure_is_from": "Alexandria"}, {"formula": "Sc3MnC4", "space_group": "Immm", "share_of_atoms": 0.267, "formation_energy_eV_per_atom": -0.554, "structure_is_by_analogy": true}, {"formula": "Sc2Mn4Zn3C3", "space_group": "C2/c", "share_of_atoms": 0.2, "formation_energy_eV_per_atom": -0.326, "structure_is_from": "OQMD"}, {"formula": "Mn", "share_of_atoms": 0.067}], "energy_above_that_mixture_meV_per_atom": 70}, "structure": {"cell": {"a": 9.545, "b": 5.532, "c": 13.7, "beta": 103.7}, "sites": [["Sc", "8f", 0.1164, 0.0757, 0.096], ["Sc", "8f", 0.2136, 0.0868, 0.404], ["Mn", "8f", 0.0642, 0.4125, 0.9318], ["Zn", "4e", 0, 0.8406, 0.25], ["Zn", "8f", 0.1293, 0.4529, 0.248], ["C", "4c", 0.25, 0.25, 0], ["C", "8f", 0.0796, 0.2612, 0.4999]], "relaxed_in": "r²SCAN", "before_relaxation": {"source": "a calculated one from the Open Quantum Materials Database", "space_group": "C2/c", "cell": {"a": 9.44, "b": 5.515, "c": 13.499, "beta": 104.36}, "sites": [["Sc", "8f", 0.1179, 0.0682, 0.0994], ["Sc", "8f", 0.2084, 0.0907, 0.4005], ["Mn", "8f", 0.0695, 0.4095, 0.9385], ["Zn", "4e", 0, 0.8389, 0.25], ["Zn", "8f", 0.1307, 0.4508, 0.2479], ["C", "4c", 0.25, 0.25, 0], ["C", "8f", 0.0755, 0.2729, 0.4997]]}}, "notes_on_the_results": {"notes": ["Through its 3 C, each Sc shares edges with 2 Sc and 1 Mn, and corners with 5 Sc (Sc–C–Sc 88 to 180°) and 4 Mn. Through its 3 C, Mn shares edges with 2 Sc and 1 Mn, and corners with 8 Sc and 1 Mn (Mn–C–Mn 180°). That count leaves out Zn.", "The formation energy is relative to hcp Sc (ferromagnetic in r²SCAN, unlike the real metal; the moments lower that metal by about 40 meV per Sc atom), antiferromagnetic δ-Mn (lower in r²SCAN than its usual form), hcp Zn and graphite."]}, "run_times": {"relaxation_and_ground_state": ["The learned potential PET-OMat, first guess at the structure, which DFT may not use (24 atoms): 12 s on 4 vCPUs (AMD EPYC).", "r²SCAN single point, 27 runs: from 12 s (24 atoms, 36 k-points, spin-polarised) to 2.0 min (24 atoms, 300 k-points, spin-polarised) on 16 vCPUs, summing to 25 min.", "r²SCAN single point (24 atoms, 30 k-points, spin-polarised): 34 s on 4 vCPUs (Intel Xeon).", "r²SCAN relaxation, 3 runs (24 atoms, 120 k-points, spin-polarised): from 50 s (7 steps) to 1.8 min (6 steps) on 16 vCPUs, summing to 3.8 min.", "r²SCAN single point with band energies (24 atoms, 300 k-points, bands at 164 k-points, spin-polarised): 84 s on 16 vCPUs (AMD EPYC).", "Together these used 8.0 vCPU-hours."]}}